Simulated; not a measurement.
{"formula": "Cd2V2O7", "space_group": "C2/m", "property": "lattice thermal conductivity", "of": {"temperature_K": 300}, "method": {"name": "the phonons' Boltzmann equation with three-phonon, four-phonon and isotope scattering, and wave-like tunnelling between branches, on forces from r²SCAN", "program": "The DFT code, phono3py 4.13 and FourPhonon 1.3, with our own scripts for the force constants", "known_error": "In our test of r²SCAN near 300 K on 7 crystals with such strongly damped phonons, it was typically a factor of 1.4 from the measured value, and mostly too low."}, "notes": ["The crystal is taken as perfectly ordered, and any mixing of its elements on one kind of site, as in a solid solution, would usually lower the conductivity, and greatly if their masses differ widely.", "The conductivity is a mean over directions, for the perfect lattice as it is at 0 K, whether or not that survives to this temperature.", "The force constants were fitted to the forces in 128 randomly displaced supercells, with Born charges found by perturbation theory with r²SCAN.", "The strongest bonds set the cubic forces' share, which says little of a loosely held atom.", "The carriers' medians are weighted by the heat that each mode carries, and that of the free path needn't be the product of the other two. These medians follow whichever modes still carry the heat, so more scattering can raise them.", "Branches are counted from the lowest at each wavevector.", "The phonons' mesh has 770 wavevectors, and a listed mode's share of the heat is that of all its equivalent wavevectors together. The modes nearest Γ also stand for the longer waves that the mesh misses, so their shares, and those of the lowest frequencies, depend on the mesh. The four-phonon rates are sampled at random, so the lifetime and share of a mode that is scattered mostly that way can be far off.", "Tunnelling between branches is in the conductivity, and is left out of the shares of the heat and of the medians.", "An element's sites are numbered in the order in which the structure lists them.", "Wavevectors q are in the reciprocal axes of the conventional cell. After ≡ comes the shortest equivalent one.", "The remaining notes are on the crystal's structure and ground state.", "In our tests on thirteen oxides of pentavalent V, the gap in r²SCAN was from 13% narrower than the measured one to 30% wider, and more often wider."], "caution": "Some of these results are doubtful; see the notes after them.", "structure": {"cell": {"a": 7.049, "b": 9.028, "c": 4.991, "beta": 103.09}, "sites": [["Cd", "4g", 0, 0.3059, 0], ["V", "4i", 0.2267, 0, 0.4083], ["O", "2c", 0, 0, 0.5], ["O", "4i", 0.3949, 0, 0.7113], ["O", "8j", 0.2376, 0.1552, 0.2203]], "relaxed_in": "r²SCAN", "starting_structure": "a calculated one from the Materials Project"}, "values": {"conductivity_W_per_m_K": 2.6, "conductivity_by_axis_W_per_m_K": {"a": 2.8, "b": 2.2, "c": 2.7}, "isotopically_pure_conductivity_W_per_m_K": 2.6, "conductivity_in_100_nm_grains_W_per_m_K": 2.1, "conductivity_by_axis_within_one_100_nm_grain_W_per_m_K": {"a": 2.5, "b": 1.8, "c": 2.2}, "frequency_below_which_heat_is_carried_in_100_nm_grains_cm-1": {"50%": 61, "90%": 302}, "percent_of_heat_by_the_lowest_three_branches_in_100_nm_grains": 63, "lattice_thermal_diffusivity_mm2_per_s": 1.2, "isochoric_heat_capacity_MJ_per_m3_K": 2.24, "heat_carriers": {"median_free_path_nm": 14, "median_speed_km_per_s": 2.3, "median_lifetime_ps": 5.3, "percent_of_heat_capacity_that_carries_half_the_heat": 1.2}, "frequency_below_which_heat_is_carried_cm-1": {"50%": 53, "90%": 252}, "percent_of_heat_by_frequency_cm-1": {"0 to 50": 47, "50 to 100": 27, "100 to 150": 10, "150 to 200": 2, "200 to 250": 4, "250 to 300": 2, "300 to 350": 2, "350 to 400": 1, "over 400": 5}, "percent_of_heat_by_branch": {"1": 29, "2": 23, "3": 18, "4": 1, "5": 2, "6": 2, "7 to 33": 24}, "modes_that_carry_the_most_heat": [{"branch": 3, "at": "q = (0, 0, 1/11)", "equivalent_wavevectors": 2, "frequency_cm-1": 34, "speed_km_per_s": 5.3, "lifetime_ps": 25, "percent_of_heat": 3.5}, {"branch": 1, "at": "q = (0, 1/5, 1/11)", "equivalent_wavevectors": 4, "frequency_cm-1": 19, "speed_km_per_s": 2.0, "lifetime_ps": 57, "percent_of_heat": 2.4}, {"branch": 3, "at": "q = (0, 1/5, 0)", "equivalent_wavevectors": 2, "frequency_cm-1": 36, "speed_km_per_s": 4.6, "lifetime_ps": 16, "percent_of_heat": 2.3}, {"branch": 1, "at": "q = (1/7, 1/5, 0)", "equivalent_wavevectors": 4, "frequency_cm-1": 22, "speed_km_per_s": 2.4, "lifetime_ps": 34, "percent_of_heat": 2.0}, {"branch": 2, "at": "q = (0, 0, 1/11)", "equivalent_wavevectors": 2, "frequency_cm-1": 19, "speed_km_per_s": 3.0, "lifetime_ps": 39, "percent_of_heat": 1.8}, {"branch": 1, "at": "q = (1/7, 0, −1/11)", "equivalent_wavevectors": 2, "frequency_cm-1": 19, "speed_km_per_s": 2.3, "lifetime_ps": 60, "percent_of_heat": 1.8}, {"branch": 3, "at": "q = (0, 1/5, 1/11)", "equivalent_wavevectors": 4, "frequency_cm-1": 53, "speed_km_per_s": 5.0, "lifetime_ps": 6.3, "percent_of_heat": 1.6}, {"branch": 3, "at": "q = (1/7, 1/5, 0)", "equivalent_wavevectors": 4, "frequency_cm-1": 53, "speed_km_per_s": 5.0, "lifetime_ps": 5.9, "percent_of_heat": 1.5}], "heat_capacity_weighted_anharmonic_linewidth_percent_of_frequency": 5.0, "cubic_forces_at_classical_thermal_displacements_percent_of_harmonic": 16, "four_phonon_percent_of_heat_carrying_phonons_scattering": 19, "tunnelling_percent_of_conductivity": 16}, "ground_state": {"method": "r²SCAN", "program": "dft", "energy_above_hull_meV_per_atom": 0, "magnetic_order": "none"}, "notes_on_the_results": {"notes": ["The conductivity would be 24% higher without four-phonon scattering, and unchanged in the relaxation-time approximation.", "Our own correction for the longest sound waves, which phono3py's mesh samples poorly, gives 11% of the conductivity.", "The grains' walls are taken to scatter every phonon. The conductivity in grains includes 0.43 W/(m K) of tunnelling, which was calculated again with the walls' scattering added to the modes' widths. The values by axis within one grain include tunnelling.", "Tunnelling isn't calculated again for the mean values without four-phonon scattering and with one isotope of each element, but is held at 0.42 W/(m K).", "By the fitted force constants, the lowest optical mode at Γ is 83 cm⁻¹, moving the atoms mostly along c, with 94% of its kinetic energy on Cd; and the lowest mode of the waves that double the cell, at q = (1, 0, 1/2) ≡ (0, 1, 1/2), is 46 cm⁻¹, with 53% of its kinetic energy on Cd and 39% on O (22% on O3 and 16% on O1). A mode can be low because its atoms are heavy, so these shares needn't show which atom is held most loosely.", "At 300 K its phonons are strongly damped. Heat then also shifts their frequencies, which is left out, and can change the value by a third or more.", "A separate calculation of its harmonic spectrum, by frozen waves, found no imaginary mode at its own wavevectors."]}, "run_times": {"this_property": ["Drawing of randomly displaced supercells: 1 s on 4 vCPUs (AMD EPYC).", "r²SCAN single point, 100 runs: from 12 s (44 atoms, 4 k-points) to 34 s (55 atoms, 6 k-points) on 4 vCPUs (AMD EPYC), summing to 38 min.", "r²SCAN single point, 32 runs: from 11 s (55 atoms, 2×2×2 k-mesh) to 17 s (55 atoms, 12 k-points) on 16 vCPUs (AMD EPYC), summing to 7.0 min.", "r²SCAN DFPT permittivity and Born charges with their ground state (11 atoms, 60 k-points, further k-points of its own for the field's response): 30 s on 4 vCPUs (AMD EPYC).", "phono3py and FourPhonon, phonon Boltzmann transport with three-phonon scattering and randomly sampled four-phonon processes, after a fit of force constants to given forces (11 atoms, 770 three-phonon q-points): 6.2 min on 16 vCPUs (Intel Xeon).", "Together these used 6.1 vCPU-hours."]}}